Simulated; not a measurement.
{"material": "amorphous SiO₂/largely crystalline HfO₂ with an oxide layer of Mo, at 3.6×10¹⁴ cations/cm²", "family": "thinner and thicker dipole layers between amorphous silica and largely crystalline hafnia", "design": {"dopant": "Mo", "codopant": null, "share": 50, "cations": 4}, "added_cations_1e14_per_cm2": {"Mo": 3.63}, "method": "Learned potentials made this structure. NEP89 quenched the two films, and PET-MAD relaxed them, and then, with every mass set to 25 u, melted the middle of the stack at 5000 K, held it at 3200 K for 4.5 ps, cooled it to 1400 K in 9 ps and then to 100 K, and relaxed it. r²SCAN at 500 eV (PAW, Γ point, dipole correction) then relaxed it for up to 12 steps, towards 0.12 eV/Å. Atoms tagged 0 stayed where the potentials put them, and those tagged 2 moved as one body. The undoped stacks' and crystalline oxides' values were calculated beforehand in the DFT code, with the same PAW files. A threshold shift is the vacuum step of a blank, which is the same stack with a layer of HfO₂, less this stack's. The blank's layer has as many cations as this one. What HSE06 adds to the blank is taken from a blank with eight. No cell was tested for whether bonds still join the silica to the hafnia.", "check_against_measurements": "At this dose the method failed its check. With La, Al and Y, mean shifts from the blank were 0.165 V off, where predicting no shift gives 0.166, though the three came out in the measured order. From the stack with no layer, which wasn't the check's zero, they were 0.05 V off. The measured values were interpolated or scaled from other doses, and the other elements and quantities are unchecked at this one. No measured shift was compared for Mo.", "limits": "There is no silicon channel, gate metal or fixed charge, and the layer was put at the interface by hand. The potentials have no explicit long-range electrostatics. PET-MAD's energies favour large dipoles more than r²SCAN's do, so it probably exaggerates differences between layers. The slab's free faces can set its gap. The melt's height is fixed by an assumed volume for each oxide, which the added thickness mostly repeats.", "note": "This is one small glass. Its step scatters from glass to glass by 0.6 to 1.2 V, depending on the layer, so only the mean of many is a prediction. A state's shares are as the DFT code divides it among the atoms, and another division would give other shares.", "zero_of_the_shifts": "The blank only adds HfO₂ to HfO₂, which should shift nothing, yet its vacuum step lies 0.21 ± 0.05 V from that of the stack with no layer, for an unknown cause. So the zero of these shifts is unsure by about that much, and those from the blank were mostly more negative than the measured ones. This layer's mean shift is negative from the blank and positive from the stack with no layer, so the calculation doesn't show which way it moves a threshold.", "r2SCAN": {"vacuum_step_hafnia_less_silica_eV": -0.199, "slab_gap_eV": 2.067, "highest_filled_state_shares": {"O": 0.96, "Si": 0.0, "Hf": 0.04, "Mo": 0.0}, "lowest_empty_state_shares": {"O": 0.4, "Si": 0.01, "Hf": 0.01, "Mo": 0.58}, "threshold_shift_V": -1.23, "largest_force_left_eV_per_angstrom": 1.116, "dopants": {"Mo": {"effective_coordination_number": 4.35, "oxygen_bond_angstrom": 1.819, "share_of_its_oxygens_on_Si": 0.28, "share_of_its_oxygens_on_Hf": 0.5}}, "Si_O_Si_bridges": 43, "oxygens_on_one_Si": 9, "O_O_bonds": 0}, "structure_from_the_learned_potentials": {"cell_angstrom": [10.5, 10.5, 29.0], "elements": "O O O O O Si Si O O O O O O O Si O O Si O O O Si Si Si Si O O Si O O O Si O Si O O O O O O O Si O O O Si O Si O O Si Si O O Si O Si O O Si Si O O O Si O Si O O Si O Si O O O O Hf Hf O Hf Hf O O O O O O O O Hf O O Hf Hf O Hf O Hf Hf O O O Hf O Hf Hf O Hf O Hf O O O O Hf O Hf Hf O Hf O Hf O Hf O O O O O O O O O O O O O O O Hf Hf Hf O O O O O Mo O O O O O O O Mo Mo Mo O O", "tags": "0001000011000001111000010111010011111001001001101011111011010011100111102112122122111112222121222111112112221121221212221112111222121122212121121111111111111111", "positions_angstrom": [[8.595, 2.858, 5.41], [7.49, 2.323, 7.72], [4.572, 2.184, 8.004], [4.911, 6.312, 11.53], [8.938, 7.068, 8.661], [7.246, 3.088, 6.311], [4.482, 1.883, 6.415], [7.182, 4.684, 6.594], [7.832, 3.41, 11.934], [5.5, 10.376, 8.86], [0.291, 10.341, 8.074], [3.583, 8.041, 5.958], [9.866, 8.601, 6.368], [5.073, 6.066, 6.522], [10.054, 2.414, 6.012], [10.211, 4.892, 11.755], [2.228, 5.93, 12.12], [5.101, 1.394, 9.318], [3.676, 0.626, 10.174], [5.875, 2.416, 5.731], [7.478, 7.368, 6.56], [3.532, 6.531, 6.562], [8.811, 2.454, 8.642], [5.486, 7.819, 11.452], [6.568, 6.095, 7.097], [8.935, 3.724, 9.62], [4.149, 10.219, 12.619], [4.064, 2.762, 13.323], [2.935, 6.519, 8.083], [3.386, 4.741, 10.112], [10.207, 0.818, 5.674], [3.209, 9.513, 6.546], [4.014, 4.263, 12.759], [10.359, 1.058, 16.235], [9.699, 1.24, 14.726], [1.69, 10.047, 11.592], [8.964, 1.136, 9.554], [2.65, 5.409, 5.748], [6.499, 6.269, 8.718], [6.069, 2.106, 10.358], [4.184, 0.282, 6.17], [2.167, 3.931, 6.289], [1.058, 5.908, 9.787], [8.343, 9.506, 8.187], [10.048, 2.59, 7.622], [7.65, 6.831, 9.714], [5.555, 2.266, 12.888], [9.527, 10.202, 9.084], [8.033, 5.795, 10.858], [0.786, 3.398, 5.586], [3.645, 5.317, 11.63], [2.998, 0.463, 11.82], [9.986, 9.324, 10.304], [4.324, 8.526, 10.48], [0.785, 6.093, 11.4], [2.064, 4.099, 7.924], [4.138, 9.629, 9.371], [3.452, 0.021, 15.042], [1.741, 9.798, 5.95], [8.797, 4.405, 11.086], [8.673, 8.107, 7.392], [3.147, 9.31, 8.148], [0.362, 7.586, 11.85], [2.916, 1.957, 12.398], [0.235, 9.213, 11.731], [3.262, 2.797, 5.885], [2.335, 5.307, 8.994], [6.875, 7.98, 10.592], [9.867, 9.881, 12.853], [6.788, 2.162, 11.878], [10.395, 9.902, 16.483], [0.245, 10.005, 6.484], [3.878, 2.662, 23.523], [5.166, 2.695, 19.978], [3.83, 2.661, 14.893], [1.436, 2.661, 23.584], [5.902, 9.867, 18.049], [2.586, 4.41, 23.158], [9.086, 7.91, 21.569], [9.301, 1.181, 19.312], [10.497, 6.16, 22.06], [9.126, 9.665, 23.52], [7.309, 4.235, 17.219], [7.701, 8.698, 17.987], [1.894, 5.55, 15.686], [4.838, 9.827, 19.778], [7.068, 0.988, 14.753], [9.126, 2.664, 23.522], [6.684, 2.662, 23.577], [2.584, 0.91, 23.157], [6.365, 0.913, 21.759], [1.321, 1.684, 16.162], [7.832, 4.412, 23.151], [3.691, 4.255, 19.45], [1.436, 9.658, 23.582], [10.499, 2.662, 22.054], [9.088, 0.918, 21.566], [0.991, 9.302, 18.191], [2.892, 0.655, 19.548], [9.863, 9.576, 19.776], [10.143, 7.759, 17.879], [5.067, 6.079, 19.927], [2.585, 7.909, 23.16], [3.023, 10.414, 17.686], [9.288, 4.458, 19.419], [5.247, 6.162, 22.049], [6.361, 4.413, 21.76], [7.832, 7.911, 23.152], [5.036, 4.264, 18.009], [6.372, 2.602, 18.358], [3.838, 0.913, 21.572], [0.931, 0.702, 18.93], [6.685, 6.163, 23.575], [3.878, 9.665, 23.529], [8.924, 7.722, 19.481], [3.836, 7.916, 21.573], [3.639, 7.628, 19.42], [7.835, 0.913, 23.149], [1.114, 0.911, 21.768], [0.0, 9.66, 22.053], [10.224, 6.2, 20.006], [3.253, 1.634, 16.539], [10.418, 2.821, 19.973], [5.248, 2.662, 22.051], [9.655, 6.52, 15.481], [4.539, 6.037, 16.291], [7.988, 2.92, 19.491], [1.112, 4.413, 21.772], [1.438, 6.16, 23.59], [3.881, 6.162, 23.526], [2.248, 9.139, 19.793], [6.686, 9.663, 23.578], [3.28, 7.857, 14.506], [2.653, 5.906, 19.144], [9.083, 4.418, 21.567], [3.834, 4.416, 21.57], [9.126, 6.161, 23.531], [2.432, 7.854, 17.397], [1.113, 7.906, 21.771], [8.832, 8.159, 16.321], [5.247, 9.663, 22.054], [6.134, 5.992, 17.942], [5.151, 7.857, 18.077], [6.363, 7.913, 21.761], [9.933, 4.592, 17.471], [5.265, 1.222, 17.281], [8.197, 9.171, 14.699], [4.461, 9.272, 14.324], [8.762, 3.982, 14.848], [7.65, 0.821, 12.21], [5.607, 8.341, 12.974], [5.579, 9.215, 15.651], [7.76, 6.033, 19.207], [2.967, 2.509, 18.526], [7.443, 6.588, 16.433], [2.992, 6.768, 16.036], [8.37, 0.287, 13.914], [8.761, 5.032, 16.159], [9.366, 1.635, 17.353], [7.251, 0.652, 18.819]]}, "structure_after_r2SCAN": {"cell_angstrom": [10.5, 10.5, 29.0], "elements": "O O O O O Si Si O O O O O O O Si O O Si O O O Si Si Si Si O O Si O O O Si O Si O O O O O O O Si O O O Si O Si O O Si Si O O Si O Si O O Si Si O O O Si O Si O O Si O Si O O O O Hf Hf O Hf Hf O O O O O O O O Hf O O Hf Hf O Hf O Hf Hf O O O Hf O Hf Hf O Hf O Hf O O O O Hf O Hf Hf O Hf O Hf O Hf O O O O O O O O O O O O O O O Hf Hf Hf O O O O O Mo O O O O O O O Mo Mo Mo O O", "tags": "0001000011000001111000010111010011111001001001101011111011010011100111102112122122111112222121222111112112221121221212221112111222121122212121121111111111111111", "positions_angstrom": [[8.595, 2.858, 5.41], [7.49, 2.323, 7.72], [4.572, 2.184, 8.004], [4.943, 6.256, 11.555], [8.938, 7.068, 8.661], [7.246, 3.088, 6.311], [4.482, 1.883, 6.415], [7.182, 4.684, 6.594], [7.792, 3.363, 11.888], [5.509, 10.372, 8.854], [0.291, 10.341, 8.074], [3.583, 8.041, 5.958], [9.866, 8.601, 6.368], [5.073, 6.066, 6.522], [10.054, 2.414, 6.012], [10.218, 4.819, 11.743], [2.244, 5.919, 12.071], [5.06, 1.375, 9.319], [3.647, 0.563, 10.142], [5.875, 2.416, 5.731], [7.478, 7.368, 6.56], [3.532, 6.531, 6.562], [8.811, 2.454, 8.642], [5.522, 7.756, 11.393], [6.568, 6.095, 7.097], [8.912, 3.733, 9.596], [4.147, 10.073, 12.517], [4.015, 2.674, 13.316], [2.935, 6.519, 8.083], [3.405, 4.743, 10.086], [10.207, 0.818, 5.674], [3.209, 9.513, 6.546], [3.964, 4.177, 12.735], [10.097, 0.661, 16.112], [9.124, 0.909, 14.724], [1.654, 9.967, 11.574], [8.984, 1.139, 9.554], [2.65, 5.409, 5.748], [6.499, 6.269, 8.718], [5.98, 2.128, 10.357], [4.184, 0.282, 6.17], [2.167, 3.931, 6.289], [1.04, 5.874, 9.775], [8.343, 9.506, 8.187], [10.048, 2.59, 7.622], [7.674, 6.8, 9.704], [5.54, 2.225, 12.909], [9.527, 10.202, 9.084], [8.054, 5.776, 10.859], [0.786, 3.398, 5.586], [3.66, 5.273, 11.625], [2.99, 0.361, 11.811], [9.98, 9.271, 10.262], [4.361, 8.428, 10.398], [0.782, 6.03, 11.393], [2.064, 4.099, 7.924], [4.164, 9.59, 9.356], [3.587, -0.143, 14.935], [1.741, 9.798, 5.95], [8.785, 4.364, 11.087], [8.673, 8.107, 7.392], [3.147, 9.31, 8.148], [0.323, 7.517, 11.832], [2.903, 1.861, 12.356], [0.22, 9.129, 11.68], [3.262, 2.797, 5.885], [2.335, 5.307, 8.994], [6.908, 7.957, 10.547], [9.778, 9.791, 12.756], [6.744, 2.115, 11.86], [10.108, 9.508, 16.308], [0.245, 10.005, 6.484], [3.603, 2.166, 23.312], [4.863, 2.203, 19.768], [3.683, 2.506, 14.86], [1.161, 2.165, 23.373], [5.691, 9.393, 17.879], [2.311, 3.915, 22.947], [8.811, 7.414, 21.358], [9.065, 0.685, 19.145], [10.222, 5.664, 21.848], [8.852, 9.17, 23.308], [7.093, 3.746, 17.055], [7.461, 8.186, 17.846], [1.747, 5.673, 14.978], [4.58, 9.316, 19.588], [6.424, 0.146, 14.241], [8.851, 2.169, 23.311], [6.41, 2.167, 23.365], [2.31, 0.414, 22.946], [6.09, 0.417, 21.547], [1.067, 1.229, 15.855], [7.557, 3.916, 22.94], [3.423, 3.822, 19.254], [1.161, 9.163, 23.371], [10.224, 2.166, 21.842], [8.813, 0.423, 21.355], [0.752, 8.837, 17.958], [2.639, 0.191, 19.337], [9.639, 9.075, 19.576], [9.898, 7.292, 17.639], [4.801, 5.586, 19.703], [2.31, 7.413, 22.948], [2.738, 10.025, 17.448], [9.001, 3.954, 19.199], [4.972, 5.667, 21.838], [6.086, 3.917, 21.548], [7.557, 7.416, 22.94], [4.773, 3.79, 17.799], [6.129, 2.143, 18.191], [3.563, 0.417, 21.361], [0.672, 0.23, 18.719], [6.41, 5.667, 23.364], [3.603, 9.169, 23.318], [8.692, 7.218, 19.282], [3.562, 7.421, 21.361], [3.386, 7.168, 19.213], [7.56, 0.417, 22.938], [0.839, 0.416, 21.557], [-0.274, 9.164, 21.842], [9.959, 5.684, 19.782], [3.007, 1.315, 16.402], [10.163, 2.344, 19.767], [4.973, 2.166, 21.839], [9.373, 6.072, 15.259], [4.32, 5.559, 16.008], [7.714, 2.411, 19.368], [0.837, 3.917, 21.561], [1.163, 5.664, 23.379], [3.606, 5.667, 23.315], [2.004, 8.677, 19.552], [6.411, 9.167, 23.366], [3.551, 7.78, 14.334], [2.379, 5.469, 18.969], [8.808, 3.922, 21.356], [3.559, 3.92, 21.358], [8.852, 5.666, 23.32], [2.245, 7.454, 17.123], [0.838, 7.411, 21.559], [8.561, 7.68, 16.138], [4.972, 9.167, 21.842], [5.867, 5.515, 17.735], [4.895, 7.372, 17.864], [6.088, 7.418, 21.549], [9.702, 4.14, 17.256], [4.978, 0.792, 17.16], [8.147, 8.729, 14.42], [4.763, 9.252, 14.283], [8.529, 3.525, 14.65], [7.595, 0.747, 12.03], [5.794, 8.322, 12.871], [5.627, 8.878, 15.782], [7.498, 5.554, 18.994], [2.653, 2.095, 18.347], [7.184, 6.119, 16.224], [2.971, 6.603, 15.669], [8.124, -0.132, 13.681], [8.522, 4.578, 15.963], [9.146, 1.277, 17.23], [7.048, 0.185, 18.576]]}, "run_times": ["melt and quench of 2 cells with the learned potential PET-MAD, 64 runs (160 atoms): 2,015 to 5,347 s each on 4 vCPUs (AMD EPYC, Intel Xeon).", "r²SCAN relaxation, 128 runs (160 atoms): 120 to 696 s each on 16 vCPUs (AMD EPYC, Intel Xeon).", "HSE06 single point, 4 runs (160 atoms): 704 to 788 s each on 16 vCPUs (AMD EPYC, Intel Xeon)."]}